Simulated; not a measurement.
{"material": "amorphous In₅₂Si₂₇W₁₆Ga₅ oxide", "family": "amorphous oxide semiconductors", "design": {"base": "In", "second": "W", "second_percent": 16, "third": "Si", "third_percent": 27, "fourth": "Ga", "fourth_percent": 5}, "nominal_atomic_percent": {"Ga": 1.74, "In": 18.09, "O": 65.22, "Si": 9.39, "W": 5.57}, "method": "One cell of this glass, which learned potentials quenched from the melt and DFT then relaxed. One cell's values scatter about the glass's. Springs kept the hot anions from pairing. So fast a quench leaves more disorder than a real glass has, and the composition may really crystallise or unmix. VASP then calculated the cells in r²SCAN+rVV10 at one k-point, without spin. A cell counts as relaxed if no force is over 0.15 eV/Å. A learned potential proposes how the ions follow a strain or a field, and directions in which it slides are pinned. That can leave one cell's modulus a fifth too high. The moduli are Voigt's averages, an upper bound. Neighbours are counted within 1.32 times the cation's usual distance to its three nearest anions, and their means are over the cations. The mean bond length averages each kind of bond's median. The formation energy is from the elements' crystals and molecules, whose runs had their own cutoff and k-meshes, with no correction. The electrons' responses are plain r²SCAN's. The spectrum is of independent electrons on a finer mesh, with the empty bands raised by HSE06's shift. Tauc's line is fitted where α is 30,000 to 200,000 per cm, and no gap is given where it ends well below the cells' lowest transitions. The index is at 633 nm, from ε∞ in a finite field, with that spectrum's dispersion.", "check_against_measurements": {"summary": "Against measurements on dense films and bulk glasses of oxides and oxynitrides, this method's mean error, and its root-mean-square error in a change, were: density 1% low and 5% (45 cases); Young's modulus 18% low and 21% (29 cases); index 1% high and 3% (34 cases); dielectric constant κ 3% low and 37% (76 cases); Tauc gap 13% low and 23% (31 cases, and 1 with no value). Over amorphous materials of all sorts, they were 1% high and 2% for 50 bond lengths, and 1% high and 13% for 53 coordination numbers. No formation energy or thermal conductivity was compared.", "properties": {"density": {"bar": "met", "least_change_taken_as_resolved": "12%"}, "Young's modulus": {"bar": "missed, with an error in a change of 21% (23% among films), against a bar of 11% and 64% for predicting no change", "least_change_taken_as_resolved": "26%"}, "refractive index": {"bar": "missed, with an error in a change of 4.1% among films, against a bar of 3.5% and 19% for predicting no change", "least_change_taken_as_resolved": "7%"}, "dielectric constant κ": {"bar": "missed, with an error in a change of 37% (45% among films), against a bar of 15% and 90% for predicting no change", "least_change_taken_as_resolved": "57%"}, "mean bond length": {"bar": "missed, with an error in a change of 2.7% among films, against a bar of 2% and 22% for predicting no change", "least_change_taken_as_resolved": "4%"}, "mean coordination number": {"bar": "missed, with an error in a change of 13% (15% among films), against a bar of 10% and 69% for predicting no change", "least_change_taken_as_resolved": "17%"}}}, "atoms_in_the_cell": {"Ga": 2, "In": 18, "O": 66, "Si": 9, "W": 6}, "density_g_per_cm3": 5.614, "youngs_modulus_gpa": 85.499, "mean_coordination": 5.057, "mean_bond_length_angstrom": 1.979, "formation_energy_ev_per_atom": -2.212, "bulk_modulus_gpa": 79.21, "shear_modulus_gpa": 32.383, "failures": [], "structure_from_the_learned_potential": {"cubic_cell_side_angstrom": 11.142, "positions_angstrom": {"Ga": [[4.871, 4.963, 2.537], [7.311, 8.364, 5.161]], "In": [[6.728, 3.955, 5.141], [0.822, 1.981, 3.721], [9.888, 10.205, 5.132], [7.709, 7.191, 8.908], [9.783, 10.158, 9.032], [7.622, 1.846, 11.103], [7.104, 9.946, 10.615], [3.212, 3.437, 5.161], [10.174, 0.217, 1.238], [2.036, 6.357, 3.952], [4.57, 1.871, 0.134], [1.298, 9.536, 2.683], [4.562, 8.428, 3.345], [2.533, 3.027, 8.734], [5.376, 4.377, 8.432], [1.724, 7.265, 0.254], [2.466, 6.429, 7.494], [3.82, 0.353, 7.179]], "O": [[10.717, 9.29, 1.007], [3.335, 4.878, 8.484], [1.511, 7.57, 2.279], [3.165, 0.169, 9.268], [3.634, 2.385, 6.925], [10.696, 6.888, 0.081], [0.332, 2.923, 1.786], [3.39, 10.223, 2.914], [10.277, 11.094, 7.182], [2.463, 5.299, 5.65], [9.155, 7.177, 1.97], [0.675, 0.521, 10.866], [0.583, 9.403, 4.716], [11.001, 6.074, 4.173], [8.984, 7.836, 4.578], [6.686, 9.263, 3.543], [6.206, 2.525, 1.481], [5.184, 0.952, 3.464], [2.203, 2.693, 10.84], [7.696, 0.986, 7.552], [6.057, 0.528, 10.625], [1.465, 5.123, 0.663], [10.578, 1.065, 5.043], [7.011, 3.474, 7.145], [2.331, 9.341, 0.115], [7.947, 2.942, 9.456], [0.894, 2.835, 5.811], [5.476, 5.289, 6.446], [9.489, 5.969, 8.764], [5.2, 8.282, 1.263], [5.632, 7.553, 5.002], [3.937, 4.047, 1.2], [4.985, 3.888, 4.0], [9.221, 10.346, 3.177], [8.042, 9.188, 1.198], [7.243, 0.329, 2.107], [6.285, 5.802, 9.71], [0.62, 0.303, 2.522], [3.71, 6.615, 10.857], [7.771, 9.742, 8.475], [9.535, 4.615, 2.481], [7.381, 2.343, 3.991], [6.212, 8.193, 10.082], [8.947, 0.121, 10.608], [8.049, 5.418, 4.468], [9.18, 2.19, 1.288], [5.595, 10.549, 7.044], [3.904, 6.429, 2.96], [0.533, 4.173, 8.875], [7.018, 7.412, 6.966], [8.993, 8.389, 10.232], [1.244, 7.875, 6.747], [7.919, 10.002, 5.912], [2.777, 1.373, 4.286], [9.582, 2.737, 7.362], [1.058, 1.516, 8.133], [2.845, 8.249, 4.686], [3.243, 1.464, 1.684], [6.075, 5.728, 1.314], [10.081, 4.292, 11.056], [2.138, 3.777, 3.2], [4.292, 7.465, 7.414], [4.618, 2.727, 9.454], [1.172, 6.612, 9.398], [2.393, 10.326, 6.42], [0.646, 9.598, 9.005]], "Si": [[5.469, 6.914, 6.519], [3.638, 0.694, 3.078], [1.835, 8.987, 5.757], [10.028, 3.58, 1.369], [7.159, 10.641, 7.235], [8.025, 2.515, 7.935], [6.525, 1.639, 2.847], [7.761, 9.998, 2.589], [9.647, 8.11, 0.641]], "W": [[1.738, 10.532, 10.058], [2.168, 3.624, 1.242], [11.0, 1.725, 6.815], [5.395, 6.919, 0.102], [9.367, 6.25, 3.557], [10.862, 5.469, 9.773]]}}, "structure_relaxed_by_dft": {"cubic_cell_side_angstrom": 11.095, "positions_angstrom": {"Ga": [[4.891, 4.921, 2.496], [7.274, 8.335, 5.148]], "In": [[6.702, 3.946, 5.112], [0.801, 1.978, 3.717], [9.853, 10.114, 5.097], [7.695, 7.152, 8.849], [9.734, 10.1, 9.009], [7.57, 1.843, 11.062], [7.037, 9.895, 10.565], [3.206, 3.438, 5.148], [10.122, 0.231, 1.244], [2.047, 6.303, 3.914], [4.511, 1.831, 0.117], [1.312, 9.496, 2.621], [4.556, 8.386, 3.3], [2.531, 3.033, 8.697], [5.375, 4.346, 8.394], [1.722, 7.219, 0.239], [2.445, 6.415, 7.481], [3.775, 0.361, 7.151]], "O": [[10.685, 9.262, 0.977], [3.344, 4.879, 8.46], [1.499, 7.509, 2.256], [3.18, 0.152, 9.256], [3.649, 2.395, 6.899], [10.636, 6.84, 0.09], [0.323, 2.92, 1.781], [3.388, 10.194, 2.907], [10.238, 11.02, 7.156], [2.462, 5.286, 5.641], [9.143, 7.179, 2.004], [0.637, 0.539, 10.797], [0.593, 9.34, 4.644], [10.969, 6.045, 4.21], [8.987, 7.847, 4.612], [6.663, 9.217, 3.514], [6.145, 2.531, 1.485], [5.173, 0.955, 3.506], [2.23, 2.616, 10.792], [7.655, 0.976, 7.578], [6.002, 0.522, 10.578], [1.421, 5.055, 0.545], [10.535, 1.031, 5.032], [6.996, 3.45, 7.094], [2.317, 9.324, 0.163], [7.842, 2.975, 9.434], [0.849, 2.837, 5.782], [5.439, 5.259, 6.411], [9.453, 5.906, 8.714], [5.214, 8.282, 1.221], [5.598, 7.511, 4.965], [3.913, 4.068, 1.147], [4.972, 3.845, 3.967], [9.182, 10.333, 3.141], [8.025, 9.141, 1.173], [7.177, 0.326, 2.075], [6.276, 5.766, 9.683], [0.644, 0.319, 2.495], [3.698, 6.575, 10.815], [7.724, 9.68, 8.433], [9.491, 4.609, 2.511], [7.389, 2.342, 3.967], [6.173, 8.146, 10.0], [8.886, 0.131, 10.565], [7.982, 5.447, 4.465], [9.108, 2.185, 1.322], [5.547, 10.512, 7.001], [3.91, 6.394, 2.909], [0.559, 4.131, 8.852], [6.99, 7.377, 6.92], [8.96, 8.344, 10.179], [1.218, 7.84, 6.705], [7.868, 9.993, 5.873], [2.756, 1.39, 4.308], [9.558, 2.703, 7.404], [1.116, 1.466, 8.083], [2.857, 8.198, 4.659], [3.234, 1.506, 1.728], [6.121, 5.711, 1.314], [9.991, 4.264, 11.016], [2.143, 3.821, 3.164], [4.27, 7.457, 7.395], [4.608, 2.714, 9.411], [1.159, 6.599, 9.349], [2.352, 10.299, 6.366], [0.655, 9.531, 8.966]], "Si": [[5.43, 6.885, 6.484], [3.627, 0.706, 3.107], [1.825, 8.938, 5.706], [9.958, 3.573, 1.388], [7.111, 10.599, 7.208], [7.989, 2.508, 7.926], [6.493, 1.645, 2.844], [7.726, 9.959, 2.559], [9.598, 8.081, 0.642]], "W": [[1.723, 10.492, 10.024], [2.159, 3.596, 1.221], [10.96, 1.686, 6.807], [5.392, 6.874, 0.09], [9.342, 6.243, 3.582], [10.82, 5.427, 9.749]]}}, "run_times": ["melt and quench on the learned potential PET-MAD-S 1.6 (with VASP's single points, to correct its pressure), 6 runs (100 to 101 atoms): 2,489 to 4,967 s each on 16 vCPUs (AMD EPYC, Intel Xeon).", "r²SCAN+rVV10 relaxation in VASP, 6 runs (100 to 101 atoms): 2,853 to 6,741 s each on 16 vCPUs (AMD EPYC, Intel Xeon).", "r²SCAN response to a field in VASP, 4 runs (100 to 101 atoms): 1,956 to 3,942 s each on 16 vCPUs (AMD EPYC, Intel Xeon).", "r²SCAN+rVV10 force constants in VASP, 4 runs (100 to 101 atoms): 1,254 to 3,537 s each on 16 vCPUs (AMD EPYC, Intel Xeon).", "r²SCAN+rVV10 elastic constants in VASP, 6 runs (100 to 101 atoms): 2,045 to 3,767 s each on 16 vCPUs (AMD EPYC, Intel Xeon).", "HSE06 levels in VASP, 4 runs (100 to 101 atoms): 247 to 347 s each on 16 vCPUs (AMD EPYC, Intel Xeon).", "r²SCAN optical spectrum in VASP, 4 runs (100 to 101 atoms): 1,043 to 2,329 s each on 16 vCPUs (AMD EPYC, Intel Xeon)."]}